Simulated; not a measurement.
{"step": "CNH2* → CNH* + H*", "face": "Co(0001)", "about": "Part of a network of reactions for the thermal atomic layer deposition of Co on itself. The slab was cut from the crystal at rev-vdW-DF2's lattice (a = 2.478, c = 4.003 Å), and is 6.0 Å thick, with its lowest 50% of atoms held. It's a magnet in rev-vdW-DF2, with up to 1.7 μB on an atom, and the learned potentials that proposed its structures take no spin. In rev-vdW-DF2's tests of this slab with Cl, CO and an adatom, a finer k-mesh than the energies' moved an energy of adsorption by up to 0.02 eV (1.2%), a wider cell (where the site was the same) by 0.01 eV (0.7%), and more held layers by 0.02 eV (0.9%), where the percentages are of those energies' mean size. r²SCAN+rVV10 makes the clean slab a stronger magnet than rev-vdW-DF2 does (1.80 μB an atom against 1.67), and can stand apart on it: counted from CH₄ and H₂, it puts a C atom 0.67 eV higher, against at most 0.13 on the pure metals without spin.", "method": "Plane-wave PAW DFT in our DFT code. rev-vdW-DF2 made the structures and vibrations, from starts that learned potentials proposed, and r²SCAN+rVV10, optB88-vdW and RPBE are single points on those structures. optB88-vdW is close kin to rev-vdW-DF2, so their agreement shows little, and RPBE has no dispersion, so it binds large fragments too weakly. A star marks what is adsorbed. Each fragment is alone in its cell on a clean face, where a film that grows is crowded and rough. Energies are electronic, with no zero-point energy unless they say so. The slab is Co64, with its lowest 32 atoms held, in a cell of 0.85 nm² by 22.5 Å, with a dipole correction. Its k-mesh is 2×2 shifted for structures and 3×3 shifted for energies, which are extrapolated from a Gaussian smearing of 0.2 eV. Each energy had a search for lower electronic states. rev-vdW-DF2's also tested for a magnet, and the other methods have spin only where it found one. Wavenumbers are with the slab held still, so by the reduced mass the stretch of a bond to one of its atoms is too low, by up to about half where that atom is much the lighter. Reactants and products are each at their lowest found, and apart, from runs that aren't among those timed here. Atoms count as bonded within 1.22 times the sum of their covalent radii plus 0.1 Å, and hollows of different stacking aren't told apart.", "search": "The learned potential PET-MAD began 18 scans and 40 guesses with the bonds half made, and refined the lowest, which it also tried at 24 other places. Another learned potential climbed from 32 copies of the lowest tops. DFT tried 2 of the lowest paths, and a lower one may exist. Moves between sites and conformers are taken to be faster than the step. One calculator jumped between all these structures, which is the likely cause of any warning on its trajectory's energy.", "known_errors": ["Against 15 barriers of small molecules on Ru, Rh, Ir and NiAl, derived from measurements (three are those of functionals that match molecular beams, one of them RPBE), the mean absolute error was 0.41 eV (46% of the mean size) in rev-vdW-DF2, 0.50 (55%) in r²SCAN+rVV10, 0.35 (39%) in optB88-vdW and 0.16 (18%) in RPBE. On average rev-vdW-DF2 put the 7 from the gas 0.56 eV (77%) too low, the 5 splittings on the surface 0.29 eV (31%) too low and the 3 recombinations 0.28 eV (22%) too high. In rev-vdW-DF2, 29 differences between them of over 0.2 eV (0.87 on average) were 58% off, and 86% had the right sign. So rev-vdW-DF2 missed our pass mark (0.2 eV and 25%, with differences under 50% off and 85% right in sign). RPBE met it. Trends between faces are barely tested. No measured case had a halogen, a precursor or a large ligand, or was on Mo or a silicide.", "A random 162 steps were searched again on PET-MAD alone, about three times as hard and from another seed. In rev-vdW-DF2 its top was over 0.1 eV lower (about 14% of a typical barrier) in 24, and that much higher in 11. Only 10 of the lower ones were converged saddles that lead to the products, and those were at most 0.5 eV lower.", "As a test of the program alone, VASP made r²SCAN+rVV10 single points on the same structures for 1099 steps of smaller fragments without spin. Its barriers differed from our DFT code's by a mean 0.004 eV (0.6% of their mean size), and by at most 0.03."], "outcome": "The top is a saddle that was converged on DFT's forces, with a negative curvature along its mode. DFT relaxations from its two sides gave the structures before and after it. Those could stop at 0.05 eV/Å, so either may be a shelf and no true minimum.", "top_above_the_reactants_eV": {"rev-vdW-DF2": 1.2, "r²SCAN+rVV10": 1.2, "optB88-vdW": 1.25, "RPBE": 1.35, "range": "0.15 eV, 12% of their mean size (0.05 eV without RPBE)"}, "reaction_energy_eV": {"rev-vdW-DF2": 0.19, "r²SCAN+rVV10": 0.07, "optB88-vdW": 0.18, "RPBE": 0.19, "range": "0.12 eV, 76% of their mean size (0.12 eV without RPBE)", "signs": "agree"}, "rates": {"about": "By transition-state theory, at kT/h over the highest in free energy of the top and the two sides, with no tunnelling, diffusion or count of equivalent paths. Where two fragments meet, a constant is per site, and is to be multiplied by both coverages. The adsorbate's atoms vibrate harmonically on a rigid slab, with imaginary modes and those under 50 cm⁻¹ raised to that, which understates the entropy of what is loosely bound.", "°C": [200, 300, 400], "forward": {"rev-vdW-DF2_zero_point_change_to_the_top_eV": -0.18, "rev-vdW-DF2_prefactor_over_the_top_at_300_°C_per_s": "1.9e+12", "log10_rate_constant_per_s": {"rev-vdW-DF2": [1.4, 3.3, 4.6], "r²SCAN+rVV10": [1.4, 3.3, 4.6], "optB88-vdW": [0.8, 2.8, 4.2], "RPBE": [-0.2, 2.0, 3.5], "range": [1.6, 1.3, 1.1], "range_without_RPBE": [0.6, 0.5, 0.4]}}, "backward": {"rev-vdW-DF2_zero_point_change_to_the_top_eV": -0.01, "rev-vdW-DF2_prefactor_over_the_top_at_300_°C_per_s": "1.6e+12", "log10_rate_constant_per_s": {"rev-vdW-DF2": [1.6, 3.5, 4.8], "r²SCAN+rVV10": [0.2, 2.3, 3.8], "optB88-vdW": [0.9, 2.9, 4.2], "RPBE": [0.0, 2.1, 3.6], "range": [1.6, 1.4, 1.2], "range_without_RPBE": [1.4, 1.2, 1.0]}}}, "in_rev-vdW-DF2": {"apart": {"CNH2*": "C to 3 Co", "CNH*": "C to 3 Co", "H*": "H to 3 Co"}, "along_the_path": {"before": {"eV_against_the_top_on_the_structures_mesh": -1.19, "parting_N2–H3_Å": 1.02, "bonded": "C to 3 Co"}, "top": {"eV_against_the_top_on_the_structures_mesh": 0.0, "parting_N2–H3_Å": 1.46, "bonded": "C to 3 Co; N to 1 Co; H to 1 Co"}, "after": {"eV_against_the_top_on_the_structures_mesh": -0.95, "parting_N2–H3_Å": 3.0, "bonded": "C to 3 Co; H to 3 Co"}}, "at_the_top": {"bonds_to_the_slab_Å": {"C1–Co(s)": [1.87, 1.87, 1.95], "N2–Co(s)": [2.16], "H3–Co(s)": [1.67]}, "own_bonds_Å": {"C1–N2": 1.33, "N2–H4": 1.03}, "bader_charge_e": -0.53, "bader_charges_e": {"C1": 0.06, "N2": -1.04, "H3": 0.07, "H4": 0.39}, "work_function_eV": {"clean": 5.21, "with_it": 4.91}, "d_band_centre_of_the_bonded_atoms_when_clean_eV": -1.39, "moment_of_the_cell_μB": {"clean": 106.89, "with_it": 104.9}, "largest_move_of_a_slab_atom_Å": 0.09, "wavenumbers_cm-1": "1309i 155 227 337 368 460 524 724 1066 1306 1368 3290", "structure_Å": "C1 0.00 0.00 1.24; N2 -0.93 -0.37 2.12; H3 -2.20 -0.42 1.40; H4 -0.75 -1.23 2.66; Co(s) -1.31 -0.80 0.03; Co(s) 1.25 -0.77 0.08; Co(s) -0.02 1.44 0.05"}}, "run_times": ["a search for a fragment's poses with the learned potential PET-MAD (68 atoms): 118 s on 16 vCPUs (Intel Xeon).", "a search for a step's saddles with the learned potential PET-MAD (68 atoms): 278 s on 16 vCPUs (AMD EPYC).", "rev-vdW-DF2 search for a saddle and its ends in our DFT code, with the learned potential PET-MAD choosing the steps (68 atoms): 2,746 s on 16 vCPUs (Intel Xeon).", "rev-vdW-DF2 relaxation of a slab in our DFT code (64 atoms): 82 s on 16 vCPUs (Intel Xeon).", "rev-vdW-DF2 single point on a slab in our DFT code, with a search for lower electronic states, 3 runs (64 to 68 atoms): 134 to 294 s each on 16 vCPUs (AMD EPYC, Intel Xeon).", "r²SCAN+rVV10 single point on a slab in our DFT code, with a search for lower electronic states, 2 runs (64 to 68 atoms): 241 to 285 s each on 16 vCPUs (AMD EPYC).", "optB88-vdW single point on a slab in our DFT code, with a search for lower electronic states, 2 runs (64 to 68 atoms): 277 to 578 s each on 16 vCPUs (Intel Xeon).", "RPBE single point on a slab in our DFT code, with a search for lower electronic states, 2 runs (64 to 68 atoms): 117 to 124 s each on 16 vCPUs (AMD EPYC).", "searches for saddles and their ends with a learned potential, and not DFT (68 atoms): 11 s on one shared H100.", "rev-vdW-DF2 force constants of an adsorbate by finite differences in our DFT code (68 atoms): 455 s on 16 vCPUs (AMD EPYC)."]}